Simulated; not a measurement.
{"formula": "La2CuN2F2", "space_group": "I4/mmm", "property": "magnetic ground state among collinear orders", "method": {"name": "r²SCAN", "program": "dft", "known_error": "On metals with no moment on V to Ni or in an f shell in our tests, it told rightly whether a magnet has a net moment or is an antiferromagnet in 4 of 7, gave moments to 7 of 18 that have no magnetic order, and made weak magnets' moments several times too large. Its competing phases and elements may have used any of our builds. Put on one zero, their energies agreed within 0.13 meV per atom in nine of ten, but about one magnetic run in fifty ended in another state."}, "structure": {"cell": {"a": 4.007, "c": 13.002}, "sites": [["La", "4e", 0, 0, 0.3767], ["Cu", "2a", 0, 0, 0], ["N", "4c", 0, 0.5, 0], ["F", "4d", 0, 0.5, 0.25]], "relaxed_in": "r²SCAN", "starting_structure": "a calculated one from the Materials Project"}, "values": {"magnetic_order": "none", "kind_of_order_is_decided_in_this_method": true, "net_moment_μB_per_formula_unit": 0.0}, "ground_state": {"method": "r²SCAN", "program": "dft", "energy_above_hull_meV_per_atom": 128}, "notes_on_the_results": {"notes": ["No lower state came from starting with parallel spins."]}}